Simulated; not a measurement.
{"formula": "BiNiCrO5", "space_group": "P-1", "property": "magnetic ordering temperature, exchange couplings and magnons", "method": {"name": "r²SCAN linear response, with a classical Monte Carlo", "program": "The DFT code and UppASD 6.0.2"}, "notes": ["The spins are turned slightly, with all the electrons free to relax, and the energy is mapped on E = −Σ J e·e over pairs of unit vectors, so a positive J favours parallel spins.", "In a ferrimagnet the Curie–Weiss temperature describes only the susceptibility far above the transition, and says little about the transition itself.", "The response leaves out the U with which the crystal was relaxed.", "The Curie–Weiss temperature is much rougher than an ordering temperature, and can have the wrong sign where couplings compete.", "A coupling's neighbours are the number of such pairs that an atom of its first site has, on average.", "An element's sites are numbered as they come in the structure.", "The values leave out spin–orbit coupling.", "The remaining notes are on the crystal's structure and ground state.", "In our tests on oxides, the gap in r²SCAN with a U missed measured ones by 0.5 eV on average, and was about as often too wide as too narrow.", "r²SCAN+U can choose the wrong magnetic order, or give one to a crystal that really has none."], "values": {"curie_temperature_K": 100, "mean_field_temperature_K": 190, "curie_weiss_temperature_K": -113, "model_keeps_the_order": true, "magnon_bandwidth_meV": 112, "spin_wave_stiffness_meV_Å2": 255, "exchange_stiffness_pJ_per_m": 0.98, "mean_spins_with_what_they_induce_μB": {"Ni": 1.88, "Cr": 0.88}, "chief_couplings": [{"pair": "Ni–Ni", "distance_Å": 3.21, "neighbours": 1, "spins": "parallel", "J_meV": 0.8}, {"pair": "Ni–Ni", "distance_Å": 4.91, "neighbours": 1, "spins": "parallel", "J_meV": 2.0}, {"pair": "Ni–Ni", "distance_Å": 5.55, "neighbours": 1, "spins": "parallel", "J_meV": 1.3}, {"pair": "Ni–Cr", "distance_Å": 3.25, "neighbours": 1, "spins": "opposed", "J_meV": -24.8}, {"pair": "Ni–Cr", "distance_Å": 3.41, "neighbours": 1, "spins": "opposed", "J_meV": -8.6}, {"pair": "Ni–Cr", "distance_Å": 3.47, "neighbours": 1, "spins": "opposed", "J_meV": -4.3}, {"pair": "Ni–Cr", "distance_Å": 3.49, "neighbours": 1, "spins": "opposed", "J_meV": -5.9}, {"pair": "Cr–Cr", "distance_Å": 3.83, "neighbours": 1, "spins": "parallel", "J_meV": -0.49}]}, "structure": {"cell": {"a": 5.22, "b": 6.76, "c": 6.804, "alpha": 111.32, "beta": 106.32, "gamma": 96.34}, "sites": [["Bi", "2i", 0.1029, 0.2636, 0.0321], ["Ni", "2i", 0.3312, 0.8593, 0.7372], ["Cr", "2i", 0.34, 0.3119, 0.6095], ["O", "2i", 0.0809, 0.2773, 0.3748], ["O", "2i", 0.2369, 0.1412, 0.7229], ["O", "2i", 0.2692, 0.9961, 0.0524], ["O", "2i", 0.3676, 0.735, 0.4283], ["O", "2i", 0.4136, 0.5835, 0.7948]], "relaxed_in": "r²SCAN+U (U = 2.4 eV on Ni and 1 eV on Cr)", "starting_structure": "a calculated one from the Open Quantum Materials Database"}, "ground_state": {"method": "r²SCAN+U", "program": "dft", "energy_above_hull_meV_per_atom": 50, "magnetic_order": "ferrimagnetic"}, "notes_on_the_results": {"notes": ["In this calculation it is an insulator, with a gap of 0.26 eV. That is judged on a k-mesh, between whose points so narrow a gap may close. The moment on O3 (0.10 μB) counts as induced, and not as a spin. Induced moments are by Hirshfeld's partitioning.", "All of one atom's couplings add up to: Ni +50.4, Cr +48.0 meV. In such a sum each counts as positive where it favours this order. The model fades them out between 7 and 14 Å, and each sum is of the faded ones, though the chief couplings are given whole. In the model, parallel spins lie 45 meV per spin above this order, with the structure held.", "In the model this order is stable against every small turn, so no spiral, canting or other order lies lower.", "The magnons are from linear spin-wave theory without anisotropy. Their stiffness is the geometric mean of three principal values that run from 120 to 440 meV Å².", "The response is on a k-mesh of 140 points, with a smearing of 0.05 eV.", "With the same couplings, quantum spins that all had one S would have mean-field and Curie–Weiss temperatures (S + 1)/S times as large as these classical ones. But the model's moments differ in size, and if the real spins do too, no such factor holds.", "For Cr, Mn, Fe and Ni, r²SCAN's couplings are usually too strong (judging by Alaei et al., arXiv:2504.15764). Classical spins order too low, which partly hides that in the temperature."]}, "run_times": {"this_property": ["r²SCAN single point (16 atoms, 80 k-points, spin-polarised, light settings): 16 s on 16 vCPUs (AMD EPYC).", "r²SCAN single point with exchange couplings (16 atoms, 140 k-points, spin-polarised): 6.4 min on 16 vCPUs (Intel Xeon).", "UppASD, classical Heisenberg Monte Carlo temperature scan with the model's ground state and spin waves (4 spins and 443 couplings per cell, supercells of some thousands of spins): 96 s on 2 vCPUs (AMD EPYC).", "Together these used 1.8 vCPU-hours."]}}